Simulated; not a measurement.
{"formula": "Li3SbO4", "space_group": "P2/c", "property": "point defect", "of": {"defect": "F on O's site", "site": ["O", "4g", 0.255, 0.1386, 0.0227]}, "method": {"name": "HSE06 supercell at one k-point, with the atoms held where r²SCAN left them after a search in PBEsol, and corrected for its size", "program": "VASP 6.6.1, with our DFT code for the band gap and the permittivities, and pydefect 0.10.1 for the correction"}, "notes": ["Charges from +1 to −1 were calculated, in a supercell of 96 atoms whose images lie 9.9 Å apart. There, at one mean-value k-point, away from Γ, VASP relaxed twelve defect structures with PBEsol, and then, with r²SCAN, the best at each charge that the defect held. A relaxation stops, often at its first step in the second functional, once it is predicted to gain under 4 meV more in the first or 8 meV in the second, and that gain is counted. One that runs out of steps may have up to 50 meV left. The size correction (after Kumagai and Oba) uses a static permittivity of 11.6 to 14.1 by axis. Of two sites it is on the one that is lowest at a charge of +1, by 0.55 eV in PBEsol. Its other charges were started only there, and on another site its levels may differ.", "VASP then ran HSE06 on three of the defect's structures and on the perfect cell, with the atoms held. Those are the states that were stable in r²SCAN or might become so, and the hybrid hasn't tested any other charge. The valence-band top is the perfect cell's highest level, moved by r²SCAN's step from its k-point to the true top, and the gap of 5.1 eV is HSE06's by our DFT code. These values leave out spin–orbit coupling, which hardly changes the ground state's gap.", "Only the nearest neighbours are listed, so longer bonds may be left out.", "The remaining notes are on the crystal's structure and ground state.", "The gap in r²SCAN is typically 20 to 30% too narrow, by our tests."], "caution": "Some of these results are doubtful; see the notes after them.", "values": {"host_band_gap_eV": 5.15, "stable_charges": [1, -1], "transition_levels": [{"charges": "+1/-1", "above_valence_band_eV": 3.97, "below_conduction_band_eV": 1.17}]}, "structure": {"cell": {"a": 5.113, "b": 6.079, "c": 5.113, "beta": 108.54}, "sites": [["Li", "2e", 0, 0.0709, 0.25], ["Li", "2e", 0, 0.6469, 0.25], ["Li", "2f", 0.5, 0.8891, 0.25], ["Sb", "2f", 0.5, 0.3555, 0.25], ["O", "4g", 0.255, 0.1386, 0.0227], ["O", "4g", 0.2762, 0.3977, 0.5061]], "relaxed_in": "r²SCAN", "starting_structure": "a measured one from the Crystallography Open Database"}, "ground_state": {"method": "r²SCAN", "program": "our DFT code", "energy_above_hull_meV_per_atom": 0, "magnetic_order": "none"}, "notes_on_the_results": {"notes": ["As the Fermi level rises through the gap, the defect's charge goes from +1 to −1. (+1/−1) lies 3.97 eV above the valence-band top and 1.17 eV below the conduction-band bottom. It takes more than one electron at once (negative U), and there the charge 0 lies 0.33 eV higher.", "Counting from the valence-band top, the study from r²SCAN's energies, in the same gap, has (+1/−1) at 3.96 eV.", "At a charge of +1, it has 1 Sb at 2.08 Å and 5 Li at 2.13 to 2.35 Å, where O had 1 Sb at 1.93 Å and 5 Li at 2.03 to 2.16 Å. At a charge of −1, it has 5 Li at 1.79 to 2.24 Å, where O had 1 Sb at 1.93 Å and 5 Li at 2.03 to 2.16 Å (of which 1 Sb is now 2.59 Å away), and lies 0.6 Å off the site.", "HSE06 often makes so wide a gap too narrow, by a few tenths of an eV or, in the widest, by over 2 eV, so levels may lie further from one edge or both than is given, and one just inside the true gap may be missed."], "on_the_method": {"known_error": "Twenty donors' levels were 0.13 eV from measured ones on average, but the eight deeper than 0.1 eV were 0.3 off and the worst 1.2."}}, "run_times": {"this_property": ["Our DFT code, r²SCAN single point (16 atoms, 60 k-points): 8 s on 4 vCPUs (Intel Xeon 6975P-C).", "Our DFT code, HSE06 single point with band energies (16 atoms, 45 k-points, bands at 2 k-points): 59 s on 16 vCPUs (Intel Xeon).", "Our DFT code, r²SCAN single point with band energies (16 atoms, 126 k-points, bands at 4 k-points): 13 s on 4 vCPUs (Intel Xeon 6975P-C).", "Our DFT code, r²SCAN DFPT Γ-point phonons, permittivity and Born charges with their ground state (16 atoms, 60 k-points, further k-points of its own for the field's response): 26 s on 16 vCPUs (AMD EPYC).", "pydefect, finite-size charge corrections, 13 runs: 2 to 3 s each on 4 vCPUs (AMD EPYC), summing to 32 s.", "Its runs, timed or not, include those on the perfect crystal, and the semilocal search for the defect's structures."]}}